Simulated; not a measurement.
{"formula": "Ba3Ca2As4", "space_group": "C2/m", "property": "plasma frequency and Fermi velocity", "method": {"name": "r²SCAN+rVV10", "program": "The DFT code and BoltzTraP2 26.3.1", "known_error": "In our tests on 28 metals, its plasma frequencies missed the measured ones by 13% in the median and were mostly too high, most of all in the magnets Fe and FeSn, at 1.7 and 2.6 times the measured."}, "notes": ["BoltzTraP2 interpolated the bands from 613 irreducible k-points. The sums over the Fermi surface are at 300 K, without spin–orbit coupling. The plasma frequency is Drude's, unscreened. All electrons are taken to have one mean free path λ, which isn't calculated. Correlations that make electrons heavier are left out."], "caution": "Some of these results are doubtful; see the notes after them.", "values": {"plasma_frequency_eV": 0.29, "rms_fermi_velocity_1e5_m_per_s": 2.05, "resistivity_times_mean_free_path_1e-16_ohm_m2": null, "lowest_plasma_frequency_eV": 0.1, "highest_plasma_frequency_eV": 0.4, "resistivity_times_mean_free_path_along_best_axis_1e-16_ohm_m2": 797, "resistivity_times_mean_free_path_along_worst_axis_1e-16_ohm_m2": null}, "structure": {"cell": {"a": 17.297, "b": 4.928, "c": 7.199, "beta": 108.87}, "sites": [["Ba", "2a", 0, 0, 0], ["Ba", "4i", 0.138, 0, 0.5602], ["Ca", "4i", 0.3302, 0, 0.0014], ["As", "4i", 0.2109, 0, 0.2013], ["As", "4i", 0.4937, 0, 0.3224]], "relaxed_in": "r²SCAN+rVV10", "starting_structure": "a calculated one from the Alexandria database"}, "ground_state": {"method": "r²SCAN+rVV10", "program": "dft", "energy_above_hull_meV_per_atom": 51, "magnetic_order": "none"}, "notes_on_the_results": {"notes": ["The plasma frequency is 0.40 eV at 4° from c, 0.29 along b and 0.10 at 4° from the normal to the bc plane, with a root mean square of 0.29. On their own k-mesh, these sums have 0.024 states per eV and atom at the Fermi level.", "The resistivity times λ is 797 × 10⁻¹⁶ Ω m² at 4° from c, 1200 along b and 8100 at 4° from the normal to the bc plane, with a harmonic mean of 1400. A product of over 999 isn't given as a value, since it is only rough, and the k-mesh's noise can make it far too low.", "A plasma frequency under 0.2 eV may be mostly the k-mesh's noise.", "In this method it has few carriers, whose number rests on a slight overlap of the bands, so these figures are only rough.", "The remaining notes are on the crystal's structure and ground state.", "The ground state's bands, in r²SCAN+rVV10, touch or overlap only slightly, and that functional can close a real gap."]}, "run_times": {"this_property": ["r²SCAN+rVV10 single point with band energies, 5 runs (9 atoms, 100 k-points): from 10 s (bands at 86 k-points) to 24 s (bands at 613 k-points) on 16 vCPUs (AMD EPYC), summing to 75 s.", "BoltzTraP2, band interpolation and Boltzmann transport, 3 runs (9 atoms, 3 bands): from 3 s (86 irreducible k-points) to 4 s (613 irreducible k-points) on 4 vCPUs (AMD EPYC), summing to 10 s.", "Together these used 21 vCPU-minutes."]}}